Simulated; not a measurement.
{"formula": "Ni4RhCu3", "space_group": "P2/c", "property": "relaxed structure and formation energy", "method": {"name": "r²SCAN", "program": "dft", "known_error": "On magnetic metals in our tests, it missed measured formation enthalpies by 0.08 eV per atom and volumes by 2% on average. Its competing phases and elements may have used any of our builds. Put on one zero, their energies agreed within 0.13 meV per atom in nine of ten, but about one magnetic run in fifty ended in another state."}, "notes": ["A learned potential took the relaxation's first steps, and DFT finished it. No distortion of lower symmetry was looked for, except any that an order of spins or orbitals brings, so the crystal may be unstable against one.", "The hull is built from a list of measured and predicted phases of these elements, in the same method. Most of those were relaxed by a learned potential and then loosely by DFT, which in a few left the potential's cell as it was.", "In our tests the cohesive energies of 22 transition metals missed by 0.4 eV per atom on average, and a compound carries its elements' errors in proportion.", "The states at the Fermi level are averaged over about 0.1 eV.", "A label such as Ni1 counts that element's sites, in the structure's order.", "The formation energy is relative to ferromagnetic fcc Ni, fcc Rh and fcc Cu.", "Our list of phases has no other structure of this formula, so none was compared.", "r²SCAN can give a metal moments that are too large, or that the real one lacks, and can choose the wrong order."], "values": {"formation_energy_eV_per_atom": 0.054, "energy_above_hull_meV_per_atom": 55, "cohesive_energy_eV_per_atom": 4.41, "band_gap_eV": 0.0, "states_at_fermi_level_per_eV_per_atom": 0.84, "unenhanced_sommerfeld_coefficient_mJ_per_K2_per_mol_of_atoms": 1.99, "density_g_per_cm3": 9.66, "volume_Å3_per_atom": 11.35, "magnetic_order": "ferromagnetic", "kind_of_order_is_decided_in_this_method": true, "net_moment_μB_per_formula_unit": 3.17, "dimensions_of_bonding": 3, "is_polar": false, "nearest_neighbours_Å": {"Ni–Cu": 2.46, "Ni–Ni": 2.48, "Ni–Rh": 2.51}, "neighbours": {"Ni1": "6 Ni (2 at 2.49, 2 at 2.50 and 2 at 2.54 Å), 4 Cu (2 at 2.50 and 2 at 2.52 Å) and 2 Rh at 2.51 and 2.57 Å [cuboctahedron]", "Ni2": "4 Cu (1 at 2.46, 2 at 2.52 and 1 at 2.61 Å), 6 Ni (2 at 2.49, 2 at 2.50 and 2 at 2.51 Å) and 2 Rh at 2.52 Å [cuboctahedron]", "Ni3": "6 Ni at 2.48 to 2.54 Å, 5 Cu at 2.48 to 2.59 Å and 1 Rh at 2.51 Å [cuboctahedron]", "Rh": "6 Ni (3 at 2.51, 2 at 2.52 and 1 at 2.57 Å) and 6 Cu (2 at 2.54, 2 at 2.55 and 2 at 2.56 Å) [cuboctahedron]", "Cu1": "6 Ni at 2.46 to 2.61 Å, 4 Cu (2 at 2.51 and 2 at 2.54 Å) and 2 Rh at 2.56 Å [cuboctahedron]", "Cu2": "6 Ni at 2.48 to 2.59 Å, 4 Cu at 2.49 to 2.58 Å and 2 Rh at 2.54 and 2.55 Å [cuboctahedron]"}, "lowest_mixture_of_other_formulas": [{"formula": "Ni4Rh", "space_group": "I4/m", "share_of_atoms": 0.625, "formation_energy_eV_per_atom": -0.002, "structure_is_from": "Alexandria"}, {"formula": "Cu", "share_of_atoms": 0.375}], "energy_above_that_mixture_meV_per_atom": 55}, "structure": {"cell": {"a": 4.355, "b": 5.071, "c": 8.36, "beta": 100.42}, "sites": [["Ni", "2e", 0, 0.1261, 0.25], ["Ni", "2f", 0.5, 0.8828, 0.25], ["Ni", "4g", 0.249, 0.1172, 0.9983], ["Rh", "2e", 0, 0.632, 0.25], ["Cu", "2f", 0.5, 0.3672, 0.25], ["Cu", "4g", 0.2558, 0.3723, 0.5003]], "relaxed_in": "r²SCAN", "before_relaxation": {"source": "a calculated one from the Alexandria database", "space_group": "P2/c", "cell": {"a": 4.397, "b": 5.141, "c": 8.466, "beta": 100.6}, "sites": [["Ni", "2e", 0, 0.13, 0.25], ["Ni", "2f", 0.5, 0.8835, 0.25], ["Ni", "4g", 0.2494, 0.1163, 0.9993], ["Rh", "2e", 0, 0.6359, 0.25], ["Cu", "2f", 0.5, 0.3694, 0.25], ["Cu", "4g", 0.2548, 0.3729, 0.5001]]}}, "run_times": {"relaxation_and_ground_state": ["The learned potential PET-OMat, first guess at the structure, which DFT may not use (16 atoms): 9 s on 4 vCPUs (Intel Xeon).", "r²SCAN single point, 2 runs (16 atoms): 42 s (192 k-points, light settings) and 65 s (60 k-points, spin-polarised) on 4 vCPUs (Intel Xeon).", "r²SCAN single point, 32 runs (spin-polarised): from 17 s (16 atoms, 192 k-points, light settings) to 4.2 min (32 atoms, 264 k-points) on 16 vCPUs, summing to 37 min.", "r²SCAN relaxation, 4 runs (spin-polarised): from 58 s (32 atoms, 108 k-points, 5 steps) to 2.5 min (16 atoms, 216 k-points, 6 steps) on 16 vCPUs (Intel Xeon), summing to 6.9 min.", "r²SCAN single point, 4 runs (spin-polarised, light settings): from 3.1 min (32 atoms, 96 k-points) to 17 min (16 atoms, 192 k-points) on 16 vCPUs (Intel Xeon), summing to 39 min.", "r²SCAN single point (32 atoms, 96 k-points, spin-polarised, light settings): 7.0 min on 32 vCPUs (Intel Xeon).", "r²SCAN single point, with its SCF unconverged (32 atoms, 96 k-points, spin-polarised, light settings): 6.0 min on 16 vCPUs (Intel Xeon).", "r²SCAN single point with band energies, 2 runs (16 atoms, 528 k-points, bands at 177 k-points, spin-polarised): 93 s to 1.9 min each on 16 vCPUs (Intel Xeon).", "Together these used 28 vCPU-hours."]}}